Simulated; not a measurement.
{"formula": "Cr3GaN", "space_group": "P-4m2", "property": "electron–phonon coupling and superconductivity", "method": {"name": "An attempt at harmonic phonons and their coupling to the electrons by linear response in r²SCAN, without spin–orbit coupling, and then at the isotropic Eliashberg equations, with an assumed μ* of 0.13, the conventional value (arXiv:cond-mat/9604124), which we take at the phonons' root mean square energy", "program": "dft", "known_error": "In our tests on 39 superconductors it gave 0.3 to 5.5 times the measured transition temperature, and typically 1.3 times, on 20 its λ was typically 1.5 times the value inferred from experiment, and a few metals that hardly superconduct, or don't, got transitions of up to 12 K."}, "notes": ["Spin fluctuations are left out, and if they are strong here they would lower the transition, or remove it.", "In our test, V and two compounds of Ni got three to five times their measured transitions, and other crystals that are rich in V, Cr or Ni may too.", "The remaining notes are on the crystal's structure and ground state.", "A non-collinear magnetic order, of which none was calculated, may be lower.", "r²SCAN can give a metal moments that are too large, or that the real one lacks, and can choose the wrong order."], "caution": "Some of these results are doubtful; see the notes after them.", "values": {"electron_phonon_coupling_lambda": null, "superconducting_temperature_K": null}, "structure": {"cell": {"a": 3.977, "c": 3.963}, "sites": [["Cr", "1a", 0, 0, 0], ["Cr", "2g", 0, 0.5, 0.4449], ["Ga", "1b", 0.5, 0.5, 0], ["N", "1d", 0, 0, 0.5]], "relaxed_in": "r²SCAN", "starting_structure": "a calculated one from the Materials Project"}, "ground_state": {"method": "r²SCAN", "program": "dft", "energy_above_hull_meV_per_atom": 45, "magnetic_order": "antiferromagnetic"}, "notes_on_the_results": {"notes": ["No value is given. The ground state has moments, which a run in PBEsol didn't keep, and this calculation is of the crystal without them.", "The run's numbers follow all the same. They may be far off.", "The DFT code relaxed the crystal again in r²SCAN, where its volume is 12.9% smaller, its atoms move by up to 0.22 Å and its space group becomes Pm-3m. Linear response gave its harmonic phonons and their coupling to the electrons, on a mesh that stands for a supercell 11 Å wide. The electrons' smearing of 0.4 eV, with which the phonons were calculated, can hide a weak charge-density wave. For the sums over the Fermi surface, the phonons and their coupling were interpolated onto a much denser mesh.", "Coupling: λ = 0.82, with 1.06 states per eV per atom at r²SCAN's Fermi level. The density of states is averaged over much less than 0.1 eV, and a mean over that range differs from it. The phonons that couple have a logarithmic mean of 25.8 meV and a root mean square of 36.4 meV, so λ⟨ω²⟩ = 1079 meV². That product goes inversely as the mass of the atoms that move, so it weighs light atoms most, and compares the strength of scattering only between crystals of like masses. The highest phonon is 89.9 meV.", "Phonons under 22.1 meV give half of λ. By wavevector, the 39% of the zone that couples most strongly gives half. The three lowest of the 15 branches give 24%. By the atoms that move, Cr gives 0.58, Ga gives 0.14 and N gives 0.10.", "Transition: the isotropic Eliashberg equations give 11.0 K with an assumed repulsion of μ* = 0.13 at the phonons' root mean square energy, 14.0 K with 0.10 and 8.5 K with 0.16. McMillan's formula gives 11.9 K, and Allen and Dynes's 12.4 K.", "The anisotropic equations, which let the gap vary over the Fermi surface as it can in a clean crystal, and follow the density of states away from the Fermi level, give 12.7 K. At a quarter of that temperature, the middle 90% of the states at the Fermi level have gaps of 1.38 to 2.45 meV, a spread of 56% of their mean.", "The coupling makes the electrons 1 + λ = 1.82 times as heavy, and with that their heat capacity over the temperature is γ = 22.59 mJ/(mol K²) per formula unit. The bands alone give a plasma energy of E = 4.3 eV and a Fermi speed of v = 0.27 × 10⁶ m/s, in the mean over directions. Without defects, the London penetration depth is then ħc√(1 + λ)/E = 63 nm. Mitrović's fit gives a superconducting gap of Δ = 1.75 meV for the isotropic transition, and so a coherence length of ħv/(πΔ(1 + λ)) = 17.6 nm.", "With an eighth of the points on the mesh for the Fermi surface, λ comes out within 1%, and the transition within 0.1 K. The full mesh's density of states is within 3% of the converged one. The phonons' own mesh wasn't refined. The phonons were calculated directly at none of the wavevectors that would double the primitive cell, so an instability there could be missed.", "The remaining notes are on the crystal's structure and ground state.", "The crystal's relaxation began in space group Pm-3m with 5 atoms in the primitive cell, and didn't keep that symmetry."]}, "run_times": {"this_property": ["r²SCAN single point (5 atoms, 128 k-points): 4 s on 4 vCPUs (AMD EPYC).", "r²SCAN relaxation, 2 runs (5 atoms): 13 s (1,458 k-points, 4 steps) and 15 s (588 k-points, 6 steps) on 4 vCPUs (AMD EPYC).", "r²SCAN DFPT electron–phonon coupling with its ground state, Boltzmann resistivity and Eliashberg equations (5 atoms, 9×9×9 k-mesh, 3×3×3 q-mesh, 22×22×22 fine k- and q-mesh): 21 min on 16 vCPUs (AMD EPYC).", "Together these used 5.6 vCPU-hours."]}}